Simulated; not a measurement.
{"formula": "Ba4IrAg2", "space_group": "C2/m", "property": "electric field gradients and quadrupole couplings", "method": {"name": "r²SCAN", "program": "dft", "known_error": "These runs use's own PAW data, which differ from the ground state's."}, "notes": ["The gradients are for atoms at rest. Vzz is the tensor's principal value of largest size. A coupling is the size of eQVzz/h, for the isotope's tabulated quadrupole moment Q (Stone, IAEA, INDC(NDS)-0833, 2021). A site's number counts its element's sites in the structure's order.", "Spin–orbit coupling is left out, which can move the gradients at and beside Ir. In our tests it moved some heavy elements' by next to nothing, and Bi's in Bi₂Se₃ by over half."], "caution": "Some of these results are doubtful; see the notes after them.", "structure": {"cell": {"a": 16.833, "b": 4.708, "c": 7.007, "beta": 101.44}, "sites": [["Ba", "4i", 0.1466, 0, 0.8165], ["Ba", "4i", 0.4202, 0, 0.7436], ["Ir", "2a", 0, 0, 0], ["Ag", "4i", 0.2402, 0, 0.3803]], "relaxed_in": "r²SCAN", "starting_structure": "a calculated one from the Alexandria database"}, "values": {"sites": {"Ba1": {"Vzz_1e21_V_per_m2": -7.9, "asymmetry": 0.26, "isotope": "137Ba", "quadrupole_coupling_size_MHz": 45.1, "highest_NQR_line_MHz": 22.8}, "Ba2": {"Vzz_1e21_V_per_m2": 9.3, "asymmetry": 0.21, "isotope": "137Ba", "quadrupole_coupling_size_MHz": 53.0, "highest_NQR_line_MHz": 26.7}, "Ir": {"Vzz_1e21_V_per_m2": -7.57, "asymmetry": 0.61, "Vzz_axis": "at 89° to its shortest bond (to Ba)", "isotope": "191Ir", "quadrupole_coupling_size_MHz": 149, "highest_NQR_line_MHz": 79.2}, "Ag": {"Vzz_1e21_V_per_m2": 6.35, "asymmetry": 0.07}}}, "ground_state": {"method": "r²SCAN", "program": "dft", "energy_above_hull_meV_per_atom": 43, "magnetic_order": "none"}, "notes_on_the_results": {"notes": ["By Löwdin's projections in the DFT code, Ir's d orbitals hold 8.35 electrons, and dxy + dx²−y² − (dxz + dyz)/2 − dz² is −0.06, with z along the axis of Vzz. These counts move charge from anions to cations, so they compare only between sites with like neighbours, and to about 0.03 electron. A positive imbalance makes Vzz more positive, but uneven p orbitals, which aren't counted, often outweigh it.", "The gradient at Ir is less sure than the known error says.", "At Ba1, Ba2 and Ag, a coarser mesh of k-points may change the gradient by up to a quarter, or by 0.04 × 10²¹ V/m² where it is small."]}, "run_times": {"this_property": ["r²SCAN single point with electric field gradients (7 atoms, 1,600 k-points): 59 s on 16 vCPUs (Intel Xeon).", "r²SCAN single point with electric field gradients on a coarser k-mesh as a check (7 atoms, 756 k-points): 70 s on 4 vCPUs (Intel Xeon).", "r²SCAN single point (7 atoms, 360 k-points): 17 s on 16 vCPUs (AMD EPYC).", "Together these used 25 vCPU-minutes."]}}